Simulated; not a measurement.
{"formula": "Sb4Te3", "space_group": "R-3m", "property": "surface energy and work function", "of": {"face": "(1 0 -1 1)", "termination": "Te, with Sb at 1.09 Å beneath it as cut"}, "method": {"name": "r²SCAN+rVV10 on a slab", "program": "dft", "known_error": "In our r²SCAN tests, work functions were 0.2 eV too low on average and up to 0.7 (37 faces of 16 crystals), and five elements' mean surface energies within 21% of measurement; compounds' are untested."}, "notes": ["The surface stress is rough: in our test on one face of a metal, it went from 0.8 to 1.9 N/m with the mesh and the thickness.", "Layers, chains or molecules can stay where the learned potential left them, with forces under the limit, so the outer atoms' moves are unsure.", "The cut isn't flat, but goes round some atoms.", "The cut breaks 6.6 Sb–Te (3.01 to 3.17 Å) and 1.6 Sb–Sb (2.92 Å) bonds per nm², besides 6.6 Sb–Te (3.60 Å) contacts, for the two new faces together.", "The slab is bare and stoichiometric. A learned potential (PET-OMat) chose its cut and starting positions, from which r²SCAN+rVV10 relaxed it, with its middle held. A reconstruction may have been missed, and no other thickness was tried.", "The values leave out spin–orbit coupling.", "The remaining notes are on the crystal's structure and ground state.", "The ground state's two gaps alone don't show whether spin–orbit coupling has inverted the bands."], "caution": "The crystal's structure or ground state is in some doubt; see the notes after the results.", "structure": {"cell": {"a": 4.304, "c": 42.137}, "sites": [["Sb", "6c", 0, 0, 0.1485], ["Sb", "6c", 0, 0, 0.2868], ["Te", "3a", 0, 0, 0], ["Te", "6c", 0, 0, 0.4201]], "relaxed_in": "r²SCAN+rVV10", "starting_structure": "a calculated one from the Materials Cloud three-dimensional crystals database, as copied in the data set Massive Atomic Diversity", "slab": {"atoms": 28, "thickness_A": 14.9, "surface_cell": {"a": 4.3, "b": 14.26, "gamma": 98.7}}}, "values": {"surface_energy_J_per_m2": 0.51, "work_function_eV": 4.66, "tensile_surface_stress_averaged_over_directions_N_per_m": 0.7, "outer_atoms_move_out_from_slab_middle_A": {"Te": -0.01}}, "ground_state": {"method": "r²SCAN+rVV10", "program": "dft", "energy_above_hull_meV_per_atom": 6, "magnetic_order": "none"}, "notes_on_the_results": {"notes": ["The remaining notes are on the crystal's structure and ground state.", "The ground state's bands, in r²SCAN+rVV10, touch or overlap only slightly, and that functional can close a real gap."]}, "run_times": {"this_property": ["The learned potential PET-OMat, first guess at the structure, which DFT may not use (7 atoms): 8 s on 4 vCPUs (AMD EPYC).", "The learned potential PET-OMat, screening and relaxations of candidate slabs, 3 runs (at most 128 atoms): from 37 s (1 face) to 2.7 min (15 faces) on 16 vCPUs, summing to 4.5 min.", "r²SCAN+rVV10 relaxation in a fixed cell, 3 runs (cell with vacuum): from 52 s (7 atoms, 81 k-points, 5 steps) to 7.1 min (28 atoms, 27 k-points, 7 steps) on 16 vCPUs, summing to 15 min.", "r²SCAN+rVV10 single point (7 atoms, 169 k-points, cell with vacuum): 39 s on 4 vCPUs (AMD EPYC).", "r²SCAN+rVV10 single point, 5 runs: from 19 s (7 atoms, 845 k-points) to 3.5 min (28 atoms, 52 k-points, cell with vacuum) on 16 vCPUs, summing to 7.0 min.", "r²SCAN+rVV10 single point with band energies (7 atoms, 169 k-points, bands at 16 k-points, cell with vacuum): 48 s on 4 vCPUs (AMD EPYC).", "Together these used 7.0 vCPU-hours.", "These runs were for 3 cuts of its faces together."]}}